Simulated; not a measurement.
{"formula": "Tl2MnF5·H2O", "space_group": "Cmcm", "property": "band gap and magnetic moments under pressure", "method": {"name": "r²SCAN+U+rVV10 (U = 1.7 eV on Mn), from cells of slightly less and more volume with the shape and atoms relaxed, at 0 K", "program": "dft", "known_error": "In our tests of r²SCAN on nine mostly stiff crystals without moments, the gap's dE/d ln V was on average 1.0 eV from the measured one and its dE/dP 7 meV per GPa, though a soft crystal's error per GPa can be many times that, and those tests say nothing of a magnet's slopes."}, "notes": ["The slopes leave out spin–orbit coupling, which can change them.", "The remaining notes are on the crystal's structure and ground state.", "In our tests on five chlorides and bromides, the gap in r²SCAN with a U was up to 1.5 eV too narrow. We have tested no fluoride, whose gap may be several eV too narrow.", "r²SCAN+U+rVV10 can choose the wrong magnetic order, or give one to a crystal that really has none."], "caution": "Some of these results are doubtful; see the notes after them.", "structure": {"cell": {"a": 9.336, "b": 7.719, "c": 8.394}, "sites": [["Tl", "8g", 0.2112, 0.293, 0.25], ["Mn", "4a", 0, 0, 0], ["O", "4c", 0, 0.5426, 0.25], ["H", "8f", 0, 0.3816, 0.6565], ["F", "4c", 0, -0.0048, 0.25], ["F", "8e", 0.1988, 0, 0], ["F", "8f", 0, 0.243, 0.005]], "relaxed_in": "r²SCAN+U+rVV10 (U = 1.7 eV on Mn)", "starting_structure": "a calculated one from the Materials Project"}, "values": {"gap_slope_with_pressure_meV_per_GPa": 5.3, "gap_slope_with_log_volume_eV": -0.18, "least_direct_gap_slope_with_log_volume_eV": null, "log_moment_slope_with_log_volume": 0.02, "hydrostatic_bulk_modulus_GPa": 32.9}, "ground_state": {"method": "r²SCAN+U+rVV10", "program": "dft", "energy_above_hull_meV_per_atom": 0, "band_gap_eV": 2.08, "band_gap_with_spin_orbit_eV": 2.06, "magnetic_order": "antiferromagnetic"}, "notes_on_the_results": {"notes": ["With 2% less and more volume (steps of 0.02 in ln V), and the shape and atoms relaxed, in the same magnetic order, the pressure changes by +0.69 and −0.62 GPa, which is a bulk modulus of 32.9 GPa. Each 1% of volume changes a by 0.59%, b by 0.31% and c by 0.10%.", "The r²SCAN+U+rVV10 gap changes by +3 meV when squeezed and by −4 meV when stretched, so dE/d ln V is −0.18 eV and dE/dP is 5.3 meV per GPa.", "The least direct gap changes by −5 meV when squeezed and by −5 meV when stretched. Those make no single slope. The squeezed side alone gives a dE/d ln V of 0.24 eV and the stretched side −0.23, and neither counts as a result.", "The integral of the spin density's size, which is 0.37 μB per atom, changes by −0.04% when squeezed and by +0.04% when stretched, so d ln m/d ln V is 0.02.", "A slope of under 1 eV in the volume is within the method's error, so even its sign is unsure."]}, "run_times": {"this_property": ["r²SCAN+U+rVV10 relaxation in a fixed cell, 6 runs (22 atoms, 128 k-points, spin-polarised): from 32 s (2 steps) to 70 s (6 steps) on 16 vCPUs (AMD EPYC), summing to 5.0 min.", "r²SCAN+U+rVV10 single point with band energies, 3 runs (22 atoms, 128 k-points, spin-polarised): from 23 s to 33 s (both of those: bands at 44 k-points) on 16 vCPUs (AMD EPYC), summing to 88 s.", "Together these used 1.7 vCPU-hours."]}}